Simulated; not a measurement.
{"formula": "Lu4Hf3O12", "space_group": "P-1", "property": "refractive index and optical absorption", "method": {"name": "r²SCAN by independent particles, moved to HSE06's gap, without excitons, local fields, phonons or spin–orbit coupling", "program": "dft", "known_error": "In our tests on 54 crystals with direct gaps over 1.2 eV, it missed the refractive index measured below the gap by 3% on average, while Abbe numbers were about a quarter too high, and absorption near the edge was often only half the measured."}, "notes": ["r²SCAN puts lutetium's filled 4f level too high, so it may form the valence top here or mix into it, where a real crystal's doesn't.", "The onsets share the error of HSE06's gap. In our tests on 19 crystals other than halides to which it gave over 6 eV, HSE06 missed the measured gap, mostly an edge of absorption, by 0.65 eV on average, and was usually too narrow.", "The remaining notes are on the crystal's structure and ground state.", "The gap in r²SCAN is typically 20 to 30% too narrow, by our tests.", "With spin–orbit coupling a gap in r²SCAN is usually too narrow, so it needn't be nearer the real one than the gap without."], "caution": "The crystal's structure or ground state is in some doubt; see the notes after the results.", "values": {"refractive_index_at_long_wavelengths": 1.99, "electronic_permittivity": 3.98, "refractive_index_at_589_nm": 2.02, "refractive_index_at_589_nm_by_polarisation": {"at 53° from b": 2.0, "at 29° from a": 2.03, "at 39° from b": 2.04}, "birefringence_at_long_wavelengths": 0.032, "birefringence_at_589_nm": 0.034, "abbe_number": 51, "onset_of_direct_absorption_at_1_per_μm_eV": 6.19, "onset_above_band_gap_eV": 0.06, "onset_of_direct_absorption_at_10_per_μm_eV": 6.73, "direct_absorption_at_589_nm_per_μm": 0, "efficiency_of_an_ideal_solar_cell_0.5_μm_thick_by_direct_absorption_percent": 0.0}, "structure": {"cell": {"a": 6.264, "b": 6.342, "c": 12.571, "alpha": 99.37, "beta": 99.27, "gamma": 99.38}, "sites": [["Lu", "2i", 0.1112, 0.1346, 0.403], ["Lu", "2i", 0.1888, 0.3897, 0.6822], ["Lu", "2i", 0.2014, 0.3893, 0.1817], ["Lu", "2i", 0.3584, 0.6904, 0.9468], ["Hf", "2i", 0.1084, 0.143, 0.9059], ["Hf", "2i", 0.3536, 0.6744, 0.4468], ["Hf", "2i", 0.4931, 0.9942, 0.7478], ["O", "2i", 0.0701, 0.4158, 0.8419], ["O", "2i", 0.0694, 0.8314, 0.9626], ["O", "2i", 0.0886, 0.8195, 0.4623], ["O", "2i", 0.0898, 0.4306, 0.3424], ["O", "2i", 0.1787, 0.0564, 0.7146], ["O", "2i", 0.1824, 0.0387, 0.2037], ["O", "2i", 0.3141, 0.4085, 0.0309], ["O", "2i", 0.3267, 0.4248, 0.5357], ["O", "2i", 0.4216, 0.6944, 0.2908], ["O", "2i", 0.4246, 0.681, 0.7783], ["O", "2i", 0.4279, 0.0813, 0.9066], ["O", "2i", 0.4662, 0.1081, 0.4113]], "relaxed_in": "r²SCAN", "starting_structure": "a calculated one from the Materials Project"}, "ground_state": {"method": "r²SCAN", "program": "dft", "energy_above_hull_meV_per_atom": 0, "magnetic_order": "none"}, "notes_on_the_results": {"notes": ["Every transition is moved up by 1.21 eV, which makes the least direct gap 6.14 eV, as in HSE06. That is also its band gap.", "The transition across r²SCAN's least direct gap, at Γ, is weak: its Kane energy 2|p|²/m is 0.61 eV, as a mean over polarisations. The first transition at that point whose mean Kane energy is 1 eV or more lies 1.02 eV higher.", "Some polarisation reaches 1 per μm at 6.16 eV, and at 6.25 eV all of them do, a spread of 0.10 eV. The first polarisation lies at 10° from c and the last at 25° from b, 85° apart.", "Up to 13 eV, the mean ε₂, smoothed by 0.1 eV, has a peak of 6.0 at 10.6 eV.", "The remaining notes are on the crystal's structure and ground state.", "The ground state's band edges weren't searched for again with spin–orbit coupling, so its gap with that may be too wide."]}, "run_times": {"this_property": ["HSE06 single point with band energies (38 atoms, 18 k-points, bands at 9 k-points): 84 s on 32 vCPUs (AMD EPYC).", "r²SCAN single point with independent-particle optics (38 atoms, 40 k-points, 20-point k-mesh for the optics, 426 bands, k·p interpolation between the k-points): 2.4 min on 16 vCPUs (AMD EPYC).", "r²SCAN single point with independent-particle optics (38 atoms, 40 k-points, 1 k-point for the optics, 138 empty bands): 40 s on 16 vCPUs (AMD EPYC).", "Together these used 93 vCPU-minutes."]}}